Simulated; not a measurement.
{"material": "amorphous SiO₂/largely crystalline HfO₂ with an oxide layer of 75% V and 25% Sn", "family": "dipole layers between amorphous silica and largely crystalline hafnia", "design": {"dopant": "Sn", "codopant": "V", "share": 75}, "added_cations_1e14_per_cm2": {"Sn": 1.81, "V": 5.44}, "method": "Learned potentials made this structure. NEP89 quenched the two films, and PET-MAD relaxed them, and then, with every mass set to 25 u, melted the middle of the stack at 5000 K, held it at 3200 K for 4.5 ps, cooled it to 1400 K in 9 ps and then to 100 K, and relaxed it. r²SCAN at 500 eV (PAW, Γ point, dipole correction) then relaxed it for up to 12 steps, towards 0.12 eV/Å. Atoms tagged 0 stayed where the potentials put them, and those tagged 2 moved as one body. The undoped stacks' and crystalline oxides' values were calculated beforehand in the DFT code, with the same PAW files. A threshold shift is the vacuum step of a blank, which is the same stack with a layer of HfO₂, less this stack's.", "check_against_measurements": "This method missed its check: for six elements, differences between mean shifts were 0.32 V off, where 0.25 was allowed and predicting no change gives 0.44. That supports a large change's direction, and not its size. The other quantities are unchecked. No measured shift was compared for Sn. No measured shift was compared for V.", "limits": "There is no silicon channel, gate metal or fixed charge, and the layer was put at the interface by hand. The potentials have no explicit long-range electrostatics. PET-MAD's energies favour large dipoles more than r²SCAN's do, so it probably exaggerates differences between layers. The slab's free faces can set its gap. The melt's height is fixed by an assumed volume for each oxide, which the added thickness mostly repeats.", "note": "This is one small glass. Its step scatters from glass to glass by 0.6 to 1.2 V, depending on the layer, so only the mean of many is a prediction. A state's shares are as the DFT code divides it among the atoms, and another division would give other shares.", "zero_of_the_shifts": "The blank only adds HfO₂ to HfO₂, which should shift nothing, yet its vacuum step lies 0.26 ± 0.05 V from that of the stack with no layer, for an unknown cause. So the zero of these shifts is unsure by about that much, and those from the blank were mostly more negative than the measured ones. This layer's mean shift is negative from the blank and positive from the stack with no layer, so the calculation doesn't show which way it moves a threshold.", "threshold_shift_of_all_cells_V": {"mean": -0.144, "standard_error": 0.078, "cells": 119, "mean_from_the_stack_with_no_layer": 0.134}, "r2SCAN": {"vacuum_step_hafnia_less_silica_eV": 0.47, "slab_gap_eV": 1.136, "highest_filled_state_shares": {"Si": 0.0, "O": 0.94, "Hf": 0.05, "V": 0.0, "Sn": 0.0}, "lowest_empty_state_shares": {"Si": 0.02, "O": 0.27, "Hf": 0.0, "V": 0.71, "Sn": 0.0}, "threshold_shift_V": -0.866, "largest_force_left_eV_per_angstrom": 0.098, "dopants": {"Sn": {"effective_coordination_number": 5.24, "oxygen_bond_angstrom": 2.029, "share_of_its_oxygens_on_Si": 0.33, "share_of_its_oxygens_on_Hf": 0.44}, "V": {"effective_coordination_number": 3.63, "oxygen_bond_angstrom": 1.72, "share_of_its_oxygens_on_Si": 0.28, "share_of_its_oxygens_on_Hf": 0.6}}, "Si_O_Si_bridges": 41, "oxygens_on_one_Si": 14, "O_O_bonds": 0}, "structure_from_the_learned_potentials": {"cell_angstrom": [10.5, 10.5, 31.0], "elements": "Si O O Si Si Si Si O O Si Si O Si O O O O O O Si O O Si O O O O Si O Si O Si O O O O O O Si O O O Si O Si O Si Si O Si O Si Si O O Si O O O O O O O Si O Si O O O O O O O O O O Hf O O O O O O Hf Hf O Hf Hf Hf Hf O Hf O O Hf Hf Hf O O O O O O Hf Hf O O O O O O O Hf O O Hf O O O O O Hf O Hf O O O O O O O Hf O Hf O Hf Hf O O O Hf O Hf Hf O O O O O O V O O O Sn V O V Sn O O V O O O O V O O O V", "tags": "111001111100101010001101100110101000101010111000011100101001101101110101111211211211111112111211211121221121112122111221211122121221121121112211111111111111111111111111111", "positions_angstrom": [[4.259, 10.285, 15.784], [2.839, 5.4, 10.143], [3.285, 8.715, 12.074], [3.596, 3.694, 6.704], [5.059, 10.08, 8.524], [8.784, 4.832, 13.802], [4.825, 4.811, 16.541], [9.354, 9.779, 12.206], [9.434, 3.59, 12.988], [1.696, 8.532, 11.949], [6.963, 6.134, 8.291], [6.933, 4.547, 8.582], [10.337, 0.234, 11.259], [4.485, 0.013, 5.314], [7.244, 4.753, 13.3], [4.47, 0.942, 7.828], [10.482, 1.832, 11.506], [0.477, 1.61, 7.971], [4.698, 9.013, 7.376], [1.615, 8.083, 7.163], [1.308, 4.414, 14.828], [0.015, 5.968, 9.357], [4.222, 6.594, 6.657], [0.75, 4.619, 11.533], [9.157, 3.771, 10.241], [10.227, 4.294, 7.313], [6.672, 10.283, 8.69], [4.491, 9.596, 11.454], [5.041, 3.356, 12.644], [5.058, 1.201, 6.31], [4.448, 4.43, 18.124], [3.952, 9.093, 5.912], [9.858, 10.499, 9.747], [4.401, 7.62, 5.376], [2.312, 8.982, 5.954], [0.42, 6.954, 7.09], [2.926, 6.863, 14.268], [8.428, 6.353, 7.589], [3.05, 3.884, 9.574], [5.656, 6.439, 7.399], [1.27, 10.008, 11.429], [4.059, 3.789, 8.252], [4.024, 2.189, 12.105], [3.475, 2.751, 10.655], [7.707, 3.456, 9.552], [4.502, 2.638, 5.86], [7.608, 0.792, 7.792], [0.862, 3.185, 7.788], [8.03, 2.126, 8.663], [6.527, 7.238, 11.16], [4.633, 0.654, 11.957], [1.231, 5.751, 10.428], [9.959, 5.845, 7.829], [2.048, 3.235, 6.688], [8.058, 7.41, 11.777], [10.395, 0.1, 8.225], [6.819, 7.119, 9.574], [1.39, 3.783, 9.215], [3.802, 5.15, 6.056], [4.266, 9.718, 9.854], [9.669, 10.151, 15.446], [8.996, 0.065, 7.362], [2.844, 2.073, 13.209], [6.217, 4.341, 12.112], [0.916, 9.347, 7.964], [10.108, 3.433, 11.532], [6.768, 3.412, 10.879], [5.789, 8.61, 11.609], [6.688, 1.162, 6.475], [1.352, 7.269, 11.007], [2.917, 7.122, 7.572], [5.792, 5.839, 11.571], [5.964, 5.03, 20.438], [1.138, 3.849, 21.195], [1.102, 0.771, 21.571], [6.711, 0.334, 25.686], [6.002, 8.334, 18.182], [4.273, 2.99, 21.283], [8.641, 6.11, 24.046], [9.738, 5.622, 20.809], [4.408, 7.663, 19.385], [9.905, 4.069, 23.305], [5.965, 9.889, 19.362], [6.954, 10.366, 20.956], [1.008, 6.432, 14.53], [5.545, 7.27, 14.401], [0.202, 0.456, 19.81], [5.388, 6.762, 21.064], [0.186, 2.451, 22.37], [5.239, 5.91, 24.556], [8.949, 10.053, 20.683], [5.521, 2.43, 22.748], [3.177, 0.87, 16.301], [3.552, 9.501, 24.514], [2.82, 9.0, 20.488], [10.31, 5.968, 22.762], [7.578, 7.688, 23.34], [3.46, 5.558, 20.699], [6.39, 4.624, 16.401], [9.885, 8.56, 18.116], [6.623, 4.911, 25.53], [9.52, 5.972, 18.398], [0.343, 7.611, 23.81], [5.471, 9.952, 24.496], [8.714, 8.503, 16.31], [6.433, 8.526, 21.814], [7.385, 2.776, 23.597], [6.186, 6.181, 22.823], [9.139, 7.685, 21.917], [3.585, 10.432, 21.614], [1.963, 2.573, 23.431], [0.804, 8.872, 20.823], [2.715, 0.645, 23.259], [6.037, 7.98, 24.666], [1.686, 6.242, 16.631], [9.175, 7.384, 19.827], [3.486, 7.779, 22.048], [6.357, 0.366, 22.879], [4.597, 4.197, 23.533], [1.758, 8.945, 16.597], [3.485, 6.641, 25.058], [2.878, 4.198, 22.213], [1.876, 7.559, 18.88], [10.187, 4.016, 19.628], [8.52, 9.367, 23.958], [9.864, 0.902, 23.401], [6.551, 1.9, 20.87], [8.876, 2.497, 25.636], [7.208, 7.38, 19.649], [1.812, 5.736, 23.024], [4.432, 1.387, 24.083], [8.125, 4.973, 17.263], [9.79, 3.548, 17.55], [8.153, 1.026, 24.517], [5.594, 0.705, 15.44], [10.205, 9.421, 22.66], [8.278, 4.153, 24.731], [7.329, 9.873, 17.096], [1.333, 2.181, 19.156], [4.372, 6.432, 16.69], [2.435, 7.769, 23.814], [1.43, 9.7, 23.562], [5.824, 3.286, 19.551], [3.123, 5.884, 18.815], [8.26, 8.362, 14.223], [3.839, 9.366, 14.539], [6.33, 1.868, 17.849], [2.269, 2.954, 17.003], [4.027, 1.92, 18.904], [1.442, 4.801, 18.78], [9.171, 8.127, 12.888], [2.182, 10.368, 18.956], [9.676, 6.203, 13.381], [10.128, 0.785, 17.774], [0.889, 4.37, 16.834], [2.616, 1.509, 18.244], [8.207, 1.845, 15.887], [6.875, 1.004, 16.595], [2.627, 2.663, 15.045], [7.39, 7.196, 17.015], [7.684, 3.908, 18.893], [0.972, 7.834, 17.386], [9.68, 2.242, 20.528], [0.643, 1.873, 15.293], [10.274, 7.373, 15.835], [4.678, 9.032, 16.763], [4.211, 7.641, 15.141], [4.085, 3.999, 15.377], [8.994, 4.809, 15.392], [0.701, 8.161, 13.235], [9.89, 1.151, 16.146]]}, "structure_after_r2SCAN": {"cell_angstrom": [10.5, 10.5, 31.0], "elements": "Si O O Si Si Si Si O O Si Si O Si O O O O O O Si O O Si O O O O Si O Si O Si O O O O O O Si O O O Si O Si O Si Si O Si O Si Si O O Si O O O O O O O Si O Si O O O O O O O O O O Hf O O O O O O Hf Hf O Hf Hf Hf Hf O Hf O O Hf Hf Hf O O O O O O Hf Hf O O O O O O O Hf O O Hf O O O O O Hf O Hf O O O O O O O Hf O Hf O Hf Hf O O O Hf O Hf Hf O O O O O O V O O O Sn V O V Sn O O V O O O O V O O O V", "tags": "111001111100101010001101100110101000101010111000011100101001101101110101111211211211111112111211211121221121112122111221211122121221121121112211111111111111111111111111111", "positions_angstrom": [[4.139, 10.493, 15.762], [2.822, 5.43, 10.125], [3.273, 8.762, 12.072], [3.596, 3.694, 6.704], [5.059, 10.08, 8.524], [8.771, 4.928, 13.805], [4.705, 5.027, 16.526], [9.329, 9.849, 12.198], [9.441, 3.675, 13.014], [1.682, 8.591, 11.955], [6.963, 6.134, 8.291], [6.933, 4.547, 8.582], [10.327, 0.278, 11.26], [4.485, 0.013, 5.314], [7.244, 4.815, 13.279], [4.47, 0.942, 7.828], [10.451, 1.875, 11.521], [0.477, 1.61, 7.971], [4.698, 9.013, 7.376], [1.615, 8.083, 7.163], [1.218, 4.594, 14.869], [0.021, 5.992, 9.355], [4.222, 6.594, 6.657], [0.744, 4.651, 11.524], [9.143, 3.798, 10.25], [10.227, 4.294, 7.313], [6.672, 10.283, 8.69], [4.478, 9.65, 11.46], [5.047, 3.405, 12.659], [5.058, 1.201, 6.31], [4.316, 4.666, 18.112], [3.952, 9.093, 5.912], [9.86, 10.526, 9.745], [4.401, 7.62, 5.376], [2.312, 8.982, 5.954], [0.42, 6.954, 7.09], [2.838, 7.039, 14.283], [8.428, 6.353, 7.589], [3.041, 3.906, 9.578], [5.656, 6.439, 7.399], [1.264, 10.058, 11.406], [4.059, 3.789, 8.252], [4.004, 2.251, 12.147], [3.466, 2.805, 10.684], [7.7, 3.458, 9.558], [4.502, 2.638, 5.86], [7.608, 0.792, 7.792], [0.862, 3.185, 7.788], [8.03, 2.126, 8.663], [6.518, 7.283, 11.141], [4.599, 0.709, 11.969], [1.226, 5.795, 10.442], [9.959, 5.845, 7.829], [2.048, 3.235, 6.688], [8.05, 7.465, 11.741], [10.395, 0.1, 8.225], [6.808, 7.141, 9.554], [1.39, 3.783, 9.215], [3.802, 5.15, 6.056], [4.258, 9.756, 9.855], [9.539, 10.333, 15.428], [8.996, 0.065, 7.362], [2.841, 2.18, 13.267], [6.213, 4.383, 12.106], [0.916, 9.347, 7.964], [10.094, 3.479, 11.551], [6.756, 3.429, 10.881], [5.779, 8.657, 11.588], [6.688, 1.162, 6.475], [1.346, 7.304, 11.035], [2.917, 7.122, 7.572], [5.795, 5.877, 11.55], [5.784, 5.248, 20.483], [0.921, 4.122, 21.229], [0.866, 1.035, 21.595], [6.472, 0.606, 25.702], [5.869, 8.574, 18.207], [4.011, 3.222, 21.32], [8.402, 6.382, 24.061], [9.572, 5.916, 20.82], [4.241, 7.902, 19.371], [9.666, 4.342, 23.32], [5.803, 10.148, 19.337], [6.726, 10.628, 20.975], [0.94, 6.597, 14.588], [5.45, 7.482, 14.382], [-0.007, 0.738, 19.841], [5.189, 6.995, 21.077], [-0.05, 2.728, 22.4], [4.999, 6.183, 24.571], [8.722, 10.347, 20.688], [5.282, 2.702, 22.765], [3.071, 1.087, 16.282], [3.312, 9.774, 24.529], [2.596, 9.228, 20.508], [10.074, 6.241, 22.794], [7.338, 7.961, 23.355], [3.282, 5.814, 20.705], [6.271, 4.86, 16.36], [9.735, 8.806, 18.096], [6.384, 5.184, 25.545], [9.383, 6.228, 18.408], [0.104, 7.883, 23.825], [5.232, 10.225, 24.511], [8.593, 8.698, 16.312], [6.204, 8.785, 21.808], [7.146, 3.049, 23.612], [5.947, 6.455, 22.836], [8.902, 7.956, 21.934], [3.339, 10.672, 21.621], [1.724, 2.846, 23.446], [0.551, 9.138, 20.8], [2.476, 0.917, 23.274], [5.797, 8.253, 24.681], [1.583, 6.44, 16.673], [9.035, 7.657, 19.854], [3.243, 8.03, 22.057], [6.117, 0.638, 22.894], [4.358, 4.469, 23.548], [1.633, 9.159, 16.638], [3.245, 6.914, 25.073], [2.66, 4.466, 22.248], [1.683, 7.769, 18.918], [10.048, 4.301, 19.66], [8.28, 9.64, 23.972], [9.624, 1.174, 23.416], [6.331, 2.16, 20.88], [8.636, 2.77, 25.651], [7.065, 7.636, 19.652], [1.572, 6.008, 23.039], [4.192, 1.66, 24.098], [7.995, 5.209, 17.258], [9.652, 3.784, 17.601], [7.914, 1.298, 24.532], [5.493, 0.888, 15.41], [9.966, 9.698, 22.692], [8.038, 4.425, 24.746], [7.209, 10.09, 17.094], [1.188, 2.452, 19.236], [4.254, 6.65, 16.657], [2.195, 8.041, 23.829], [1.19, 9.972, 23.577], [5.652, 3.536, 19.547], [2.982, 6.12, 18.816], [8.212, 8.454, 14.188], [3.719, 9.564, 14.522], [6.177, 2.082, 17.818], [2.093, 3.14, 17.03], [3.856, 2.147, 18.933], [1.312, 5.028, 18.801], [9.136, 8.192, 12.878], [1.983, 10.611, 18.981], [9.648, 6.305, 13.372], [10.068, 1.035, 17.731], [0.757, 4.576, 16.872], [2.425, 1.744, 18.308], [8.107, 2.066, 15.896], [6.758, 1.221, 16.576], [2.514, 2.826, 15.085], [7.266, 7.41, 17.013], [7.47, 4.171, 18.858], [0.819, 8.045, 17.404], [9.481, 2.522, 20.522], [0.539, 2.045, 15.226], [10.171, 7.57, 15.85], [4.558, 9.237, 16.735], [4.122, 7.847, 15.142], [3.954, 4.179, 15.394], [8.928, 4.972, 15.398], [0.657, 8.267, 13.228], [9.782, 1.344, 16.104]]}, "run_times": ["melt and quench of 2 cells with the learned potential PET-MAD, 64 runs (171 atoms): 2,137 to 6,844 s each on 4 vCPUs (AMD EPYC, Intel Xeon).", "r²SCAN relaxation, 128 runs (171 atoms): 112 to 1,856 s each on 16 vCPUs (AMD EPYC, Intel Xeon).", "HSE06 single point, 4 runs (171 atoms): 634 to 1,281 s each on 16 vCPUs (AMD EPYC, Intel Xeon)."]}